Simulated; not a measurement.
{"formula": "Y3NbO7", "space_group": "P-1", "property": "relaxed structure and formation energy", "method": {"name": "r²SCAN", "program": "dft", "known_error": "On oxides and halides in our tests, it missed measured formation enthalpies by 0.07 eV per atom and volumes by 1% on average. Its competing phases and elements may have used any of our builds. Put on one zero, their energies agreed within 0.13 meV per atom in nine of ten, but about one magnetic run in fifty ended in another state."}, "notes": ["A learned potential took the relaxation's first steps, and DFT finished it. No distortion of lower symmetry was looked for, except any that an order of spins or orbitals brings, so the crystal may be unstable against one.", "The hull is built from a list of measured and predicted phases of these elements, in the same method. Most of those were relaxed by a learned potential and then loosely by DFT, which in a few left the potential's cell as it was.", "In our tests the cohesive energies of 22 transition metals missed by 0.4 eV per atom on average, and a compound carries its elements' errors in proportion.", "A label such as Y1 counts that element's sites, in the structure's order.", "The formation energy is relative to hcp Y (ferromagnetic in r²SCAN, unlike the real metal; the moments lower that metal by about 40 meV per Y atom), bcc Nb and O₂ molecules.", "In a wide-gap oxide of Ti, V, Nb, Ta, Mo or W, the gap in r²SCAN is typically 0 to 15% below the measured edge of absorption, by our tests."], "values": {"formation_energy_eV_per_atom": -3.643, "energy_above_hull_meV_per_atom": 7, "cohesive_energy_eV_per_atom": 7.16, "band_gap_eV": 3.41, "gap_is_direct": false, "least_direct_gap_eV": 3.43, "density_g_per_cm3": 5.37, "volume_Å3_per_atom": 13.26, "magnetic_order": "none", "dimensions_of_bonding": 3, "is_polar": false, "nearest_neighbours_Å": {"Nb–O": 1.96, "Y–O": 2.18}, "neighbours": {"Y1": "8 O (7 at 2.20 to 2.72 and 1 at 3.13 Å)", "Y2": "7 O at 2.29 to 2.45 Å", "Y3": "7 O at 2.18 to 2.41 Å", "Nb1 and Nb2": "6 O at 1.96 to 2.05 Å [NbO₆ octahedron, angles 84 to 96°]", "O1 and O2": "1 Nb at 2.00 to 2.05 Å and 3 Y at 2.34 to 2.72 Å", "O3": "2 Nb at 1.96 and 1.98 Å (146° apart) and 2 Y at 2.36 and 3.13 Å", "O4 and O5": "1 Nb at 1.96 to 1.97 Å and 3 Y at 2.27 to 2.41 Å", "O6": "4 Y at 2.18 to 2.33 Å", "O7": "4 Y at 2.18 to 2.29 Å"}, "shortest_distances_of_other_pairs_Å": {"Y–Nb": 3.43, "Y–Y": 3.53, "Nb–Nb": 3.77}, "lowest_mixture_of_other_formulas": [{"formula": "Y11Nb3O24", "space_group": "P1", "share_of_atoms": 0.864, "formation_energy_eV_per_atom": -3.681, "structure_is_by_analogy": true}, {"formula": "YNbO4", "space_group": "C2/c", "share_of_atoms": 0.136, "formation_energy_eV_per_atom": -3.463, "structure_is_from": "the Materials Project"}], "energy_above_that_mixture_meV_per_atom": 7}, "structure": {"cell": {"a": 6.328, "b": 6.446, "c": 7.542, "alpha": 73.21, "beta": 89.73, "gamma": 82.41}, "sites": [["Y", "2i", 0.2639, 0.4577, 0.3912], ["Y", "2i", 0.2634, 0.4631, 0.8838], ["Y", "2i", 0.4546, 0.993, 0.2499], ["Nb", "1a", 0, 0, 0], ["Nb", "1b", 0, 0, 0.5], ["O", "2i", 0.0745, 0.6672, 0.6053], ["O", "2i", 0.0785, 0.6774, 0.0528], ["O", "2i", 0.0877, 0.9574, 0.2617], ["O", "2i", 0.2904, 0.0683, 0.5174], ["O", "2i", 0.2914, 0.0711, 0.9494], ["O", "2i", 0.4427, 0.3476, 0.1649], ["O", "2i", 0.4602, 0.3608, 0.6594]], "relaxed_in": "r²SCAN", "before_relaxation": {"source": "a guess, made by putting other elements into another crystal's structure, and relaxing or resizing it with learned potentials", "space_group": "P-1", "cell": {"a": 6.326, "b": 6.444, "c": 7.548, "alpha": 73.19, "beta": 89.71, "gamma": 82.5}, "sites": [["Y", "2i", 0.2632, 0.458, 0.3909], ["Y", "2i", 0.2625, 0.4637, 0.8838], ["Y", "2i", 0.4543, 0.9931, 0.2499], ["Nb", "1a", 0, 0, 0], ["Nb", "1b", 0, 0, 0.5], ["O", "2i", 0.0749, 0.6668, 0.605], ["O", "2i", 0.0785, 0.6769, 0.0531], ["O", "2i", 0.0871, 0.9564, 0.2619], ["O", "2i", 0.2904, 0.0677, 0.5177], ["O", "2i", 0.2913, 0.0699, 0.9495], ["O", "2i", 0.4425, 0.3476, 0.1647], ["O", "2i", 0.4599, 0.3606, 0.6596]]}}, "notes_on_the_results": {"notes": ["Through its 8 O, Y1 shares edges with 9 Y and 3 Nb. Through its 7 O, Y2 shares edges with 8 Y and 1 Nb, and corners with 1 Y and 2 Nb. Through its 7 O, Y3 shares edges with 7 Y and 2 Nb, and corners with 1 Y and 2 Nb. Through its 6 O, each Nb shares edges with 6 Y, and corners with 4 Y and 2 Nb (Nb–O–Nb 146°).", "Another structure of this formula, one built by analogy in space group C222_1, is level with the crystal, and has nearly the same volume.", "The relaxed crystal is itself among the listed phases, one built by analogy with a form of Gd₃NbO₇.", "No moments survive from a start with parallel spins.", "The band gap is indirect, from Γ to the zone-boundary point k = (0.5, 0, 0). The least direct gap lies at Γ. Here k is in the reciprocal axes of the conventional cell."]}, "run_times": {"relaxation_and_ground_state": ["The learned potential PET-MAD, first guess at the structure, which DFT may not use (22 atoms): 16 s on 4 vCPUs (AMD EPYC).", "r²SCAN single point, 2 runs (22 atoms): 10 s (36 k-points, spin-polarised) and 14 s (144 k-points) on 16 vCPUs (AMD EPYC).", "r²SCAN relaxation (22 atoms, 36 k-points, 6 steps): 14 s on 16 vCPUs (AMD EPYC).", "r²SCAN single point with band energies, 3 runs (22 atoms, 36 k-points): from 10 s (bands at 30 k-points) to 13 s (bands at 145 k-points) on 16 vCPUs (AMD EPYC), summing to 34 s.", "Together these used 20 vCPU-minutes."]}}